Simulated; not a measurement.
{"formula": "BiMnO4", "space_group": "P2/c", "property": "magnetic ground state among collinear orders", "method": {"name": "r²SCAN+U (U = 1.7 eV on Mn)", "program": "dft", "known_error": "On oxides and halides with a U in our tests, it told rightly whether a magnet has a net moment or is an antiferromagnet in 158 of 184, missed measured ordered moments by 0.3 μB on average, and gave an order to 10 of 11 that really have none. Its competing phases and elements may have used any of our builds. Put on one zero, their energies agreed within 0.13 meV per atom in nine of ten, but about one magnetic run in fifty ended in another state."}, "notes": ["The moments are spins alone, and a site's is that within a sphere whose radius is about 0.4 of its atom's shortest bond.", "A label such as Mn2 counts that element's sites, in the structure's order.", "The values with spin–orbit coupling rest on a further run, with no atom moved and the spins started along c. All the others leave it out.", "In our tests on oxides, the gap in r²SCAN with a U missed measured ones by 0.5 eV on average, and was about as often too wide as too narrow."], "caution": "Some of these results are doubtful; see the notes after them.", "structure": {"cell": {"a": 5.718, "b": 8.538, "c": 6.815, "beta": 112.69}, "sites": [["Bi", "2e", 0, 0.1255, 0.25], ["Bi", "2f", 0.5, 0.3696, 0.25], ["Mn", "2e", 0, 0.7554, 0.25], ["Mn", "2f", 0.5, 0.7788, 0.25], ["O", "4g", 0.1338, 0.2524, 0.0506], ["O", "4g", 0.2119, 0.0805, 0.7283], ["O", "4g", 0.2767, 0.3723, 0.7696], ["O", "4g", 0.3603, 0.2174, 0.4498]], "relaxed_in": "r²SCAN+U (U = 1.7 eV on Mn)", "starting_structure": "a calculated one from the Alexandria database"}, "values": {"magnetic_order": "antiferromagnetic", "kind_of_order_is_decided_in_this_method": true, "net_moment_μB_per_formula_unit": 0.0, "site_moments_μB": {"Mn2": [2.6, -2.6], "Mn1": [2.56, -2.56]}, "with_spin_orbit": {"sizes_of_spin_moments_μB": {"Mn": 2.58}}, "without_it_on_the_same_k_points": {"sizes_of_spin_moments_μB": {"Mn": 2.58}}, "list_of_orders_from_another_structure_or_filling": [{"order": "parallel spins", "energy_meV_per_magnetic_atom": 0}, {"order": "the ground state's order (spins opposed in none of the Mn–Mn pairs at 2.89 Å, half at 5.25 Å and none at 6.30 Å)", "energy_meV_per_magnetic_atom": 4.5}, {"order": "spins opposed in none of the Mn–Mn pairs at 2.89 Å, half at 5.25 Å and all at 6.30 Å", "energy_meV_per_magnetic_atom": 12.0}, {"order": "spins opposed in half of the Mn–Mn pairs at 2.89 Å, all at 5.25 Å and half at 6.30 Å", "energy_meV_per_magnetic_atom": 17.0}, {"order": "spins opposed in all of the Mn–Mn pairs at 2.89 Å, half at 5.25 Å and none at 6.30 Å", "energy_meV_per_magnetic_atom": 34}]}, "ground_state": {"method": "r²SCAN+U", "program": "dft", "energy_above_hull_meV_per_atom": 100}, "notes_on_the_results": {"notes": ["By their coarse meshes of k-points, the list's energies can be several meV off.", "The runs in the list of orders had another structure, spin state or filling of the orbitals than the ground state, so their energies don't measure the coupling of its spins.", "The crystal's relaxation began in space group C2/c with 12 atoms in the primitive cell, and didn't keep that symmetry.", "Spins are parallel out to 2.87 Å, and opposed in all of the Mn2–Mn2 pairs at 5.09 Å and in all of the Mn1–Mn2 pairs at 5.30 Å. The spins form (010) layers 4.0 to 4.6 Å apart, two up and two down.", "This is the lowest state found from 17 collinear starts. The list's distances and energies, per Mn, are from rougher runs with fewer k-points, on the structure to which parallel spins first relaxed. With the two compared states relaxed and with the full k-points, this state lies 3.3 meV per Mn below parallel spins. The list leaves out further states, from +25 up.", "Parallel spins gain 96 meV per Mn by a distortion that changes the crystal's symmetry, to which an opposed order led, and the comparison allows for that.", "The ground state's band edges weren't searched for again with spin–orbit coupling, so its gap with that may be too wide."]}}